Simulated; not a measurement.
{"formula": "SrAu2", "space_group": "Imma", "property": "plasma frequency and Fermi velocity", "method": {"name": "r²SCAN", "program": "The DFT code and BoltzTraP2 26.3.1", "known_error": "In our tests on 28 metals, its plasma frequencies missed the measured ones by 13% in the median and were mostly too high, most of all in the magnets Fe and FeSn, at 1.7 and 2.6 times the measured."}, "notes": ["BoltzTraP2 interpolated the bands from 1619 irreducible k-points. The sums over the Fermi surface are at 300 K, without spin–orbit coupling. The plasma frequency is Drude's, unscreened. All electrons are taken to have one mean free path λ, which isn't calculated. Correlations that make electrons heavier are left out."], "structure": {"cell": {"a": 4.76, "b": 7.555, "c": 8.248}, "sites": [["Sr", "4e", 0, 0.25, 0.0363], ["Au", "8h", 0, 0.0416, 0.6638]], "relaxed_in": "r²SCAN", "starting_structure": "a measured one from the Crystallography Open Database"}, "values": {"plasma_frequency_eV": 4.68, "rms_fermi_velocity_1e5_m_per_s": 8.62, "resistivity_times_mean_free_path_1e-16_ohm_m2": 20.0, "lowest_plasma_frequency_eV": 3.93, "highest_plasma_frequency_eV": 5.15, "resistivity_times_mean_free_path_along_best_axis_1e-16_ohm_m2": 16.6, "resistivity_times_mean_free_path_along_worst_axis_1e-16_ohm_m2": 28.0}, "ground_state": {"method": "r²SCAN", "program": "dft", "energy_above_hull_meV_per_atom": 0, "magnetic_order": "none"}, "notes_on_the_results": {"notes": ["The plasma frequency is 5.15 eV along a, 4.87 along c and 3.93 along b, with a root mean square of 4.68.", "The resistivity times λ is 16.6 × 10⁻¹⁶ Ω m² along a, 18.4 along c and 28.0 along b, with a harmonic mean of 20.0."]}, "run_times": {"this_property": ["r²SCAN single point with band energies (6 atoms, 320 k-points, bands at 98 k-points): 18 s on 4 vCPUs (AMD EPYC).", "r²SCAN single point with band energies, 7 runs (6 atoms, 320 k-points): from 5 s (bands at 231 k-points) to 15 s (bands at 320 k-points) on 16 vCPUs, summing to 77 s.", "BoltzTraP2, band interpolation and Boltzmann transport, 4 runs (6 atoms, 4 bands): from 9 s (231 irreducible k-points) to 20 s (1,619 irreducible k-points) on 4 vCPUs (AMD EPYC), summing to 50 s.", "Together these used 25 vCPU-minutes."]}}